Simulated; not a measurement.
{"material": "Al on AlGaN₂(0001)", "family": "contacts to nitride semiconductors", "design": {"semiconductor": "AlGaN2", "face": "(0001)", "contact": "Al"}, "name": "Al on AlGaN₂(0001)", "semiconductor": "AlGaN2", "semiconductor_face": "(0001)", "contact": "Al", "contact_structure": "fcc", "contact_space_group": "Fm-3m", "spin": "none, so any magnetic order is left out", "terminating_element": null, "segregated_element": null, "method": "Periodic cells of alternating semiconductor and contact, each with two interfaces and its own orientation of the contact, which takes the strain. The learned potential PET-MAD chose each cell's endings and arrangement. Our DFT code then relaxed all but the semiconductor's middle in r²SCAN (PAW, 480 eV). A barrier joins r²SCAN's Fermi level to the bulk's HSE06 band edges through the electrostatic potential in that middle, with spin–orbit coupling in the valence edge. It is the named face's, and the interface energy is the mean of that face's and the opposite one's. The interface energy is against the bulk semiconductor and the strained contact, whose strain energy is the learned potential's, at the chemical potentials given, and against the pure element for any added atoms. A relaxation has settled once its forces are under 0.12 eV/Å and the next step promises under 0.03 eV, or once they are under 0.35 eV/Å and two steps have gained under 0.03 eV.", "check_against_measurements": {"summary": "This method failed its comparison with measurements on such contacts. Against published electron barriers of 13 contacts on GaN and AlN, it was 1.16 eV off (root mean square), though studies of n-type and p-type layers differ by more than that among themselves. Within one study, the difference between two contacts was 1.00 eV off, which is worse than the 0.42 eV of predicting none. AlGaN₂, BN, most compounds and interface energies are unchecked. That comparison came before the search was made to favour stoichiometric faces, and a rerun of most of its cases was still worse than predicting none. The calculated gaps of GaN and AlN are 3.15 and 5.61 eV, against a measured 3.43 (Liu et al., MRS Proceedings) and 6.02 (Physical Review B 82, 075208, 2010). So these values are this method's, and aren't known to be a real contact's.", "properties": {}}, "notes": ["a negative interface energy may mean that the two crystals gain by reacting, or may come from a free chemical potential's being put in the middle of its range. The barrier is that of the arrangements found, and another search could give a different one", "on this polar face the barrier is rough, as the potential's slope in the semiconductor's middle is followed in a straight line to the face", "every interface is clean and at 0 K; the search lets the outer 3 to 4 Å of each crystal mix, which for a reactive metal can take up most or all of the contact, as that may be only 11 Å thick", "the search is short and can miss the lowest arrangement, and the barriers have no image lowering or band bending", "the k-mesh is shifted to leave out the zone's centre, so states at a band's very edge aren't sampled; a negative barrier means that the Fermi level lies in the band, and its size is rough", "VASP supplied the band edges' small steps from the k-mesh to the true extrema, and the spin–orbit shift", "AlGaN₂ is an ordered crystal, which stands for the alloy with equal parts", "the search could add or remove outer atoms, so the element that meets the contact needn't be the one that usually ends this face"], "caution": "Some of these results are doubtful; see the notes after them.", "electron_barrier_eV": 0.95, "hole_barrier_eV": 3.23, "hse06_band_gap_eV": 4.18, "interface_energy_J_per_m2": -2.01, "values_are": "means over the cells", "cells_without_a_result": 0, "barrier_standard_error_eV": 0.15, "barrier_standard_error_is": "from these cells' scatter", "chemical_potentials_against_the_elements_eV": {"Al": 0.0, "Ga": -2.27, "N": -1.13}, "cells": [{"contact_face": "(111)", "contact_strains_percent": [-1.7, -1.7], "area_angstrom2": 60.0, "formula": "Al80Ga23N58", "electron_barrier_eV": 0.91, "hole_barrier_eV": 3.28, "interface_energy_J_per_m2": -2.1, "rough_electron_barrier_at_the_opposite_face_eV": 1.56, "k_mesh": [4, 4, 1], "largest_force_eV_per_angstrom": 0.103, "relaxation_settled": true, "thickest_mixed_layer_angstrom": 0.0, "contact_atoms": 52, "contact_atoms_over_3.6_angstrom_from_the_semiconductors": 27, "structure_from_the_learned_potential": {"lattice_angstrom": [[-1.573, 8.172, 0.0], [-6.291, -5.448, 0.0], [1.267, 3.431, 34.002]], "species": ["Al", "Al", "Al", "Al", "Al", "Al", "Al", "Al", "Al", "Al", "Al", "Al", "Al", "Ga", "Ga", "Al", "Al", "Al", "Al", "Al", "N", "N", "N", "N", "N", "N", "N", "Al", "Al", "Al", "Al", "Al", "Al", "Al", "N", "N", "N", "N", "N", "N", "N", "Ga", "Ga", "Ga", "Ga", "Ga", "Ga", "Ga", "N", "N", "N", "N", "N", "N", "N", "Al", "Al", "Al", "Al", "Al", "Al", "Al", "N", "N", "N", "N", "N", "N", "N", "Ga", "Ga", "Ga", "Ga", "Ga", "Ga", "Ga", "N", "N", "N", "N", "N", "N", "N", "Al", "Al", "Al", "Al", "Al", "Al", "Al", "N", "N", "N", "N", "N", "N", "N", "Ga", "Ga", "Ga", "Ga", "Ga", "Ga", "Ga", "Al", "N", "N", "N", "N", "N", "N", "N", "Al", "Al", "Al", "Al", "Al", "Al", "Al", "Al", "Al", "N", "N", "N", "N", "N", "N", "Al", "Al", "N", "Al", "Al", "N", "N", "Al", "Al", "Al", "Al", "Al", "Al", "Al", "Al", "Al", "Al", "Al", "Al", "Al", "Al", "Al", "Al", "Al", "Al", "Al", "Al", "Al", "Al", "Al", "Al", "Al", "Al", "Al"], "cartesian_positions_angstrom": [[-6.35, -2.962, -13.744], [-7.399, 2.527, -13.753], [-3.187, 6.186, -13.763], [-6.858, -0.19, -13.765], [-4.269, -1.035, -13.744], [-5.242, 4.391, -13.767], [-2.162, 0.732, -13.753], [-2.662, 3.444, -13.753], [-4.758, 1.667, -13.683], [-3.133, -2.078, -11.558], [-6.565, 3.744, -11.531], [-6.122, -1.534, -11.53], [-1.602, 6.343, -11.512], [-1.862, 4.229, -9.886], [-0.465, 1.831, -9.888], [-1.687, -0.577, -9.825], [-5.946, 1.753, -9.84], [-4.477, -0.548, -9.8], [-3.151, 1.804, -9.704], [-4.522, 4.168, -9.809], [-1.575, -0.893, -7.938], [-4.692, -0.894, -7.935], [-6.272, 1.813, -7.944], [-4.717, 4.518, -7.939], [-6.314, -3.619, -7.919], [-1.585, 4.524, -7.912], [-3.142, 1.816, -7.81], [-4.723, -2.726, -7.376], [-6.3, -0.013, -7.347], [-7.85, 2.731, -7.345], [-3.144, 5.454, -7.341], [-1.565, 2.733, -7.261], [-3.135, -0.004, -7.259], [-4.723, 2.722, -7.264], [-4.718, -2.723, -5.473], [-6.292, -0.001, -5.457], [-3.145, -0.007, -5.401], [-4.726, 2.728, -5.404], [0.003, -0.002, -5.456], [-1.569, 2.728, -5.398], [-3.149, 5.453, -5.453], [-6.28, -3.634, -4.757], [-1.576, 4.549, -4.753], [-4.728, -0.916, -4.756], [-6.298, 1.81, -4.751], [-1.564, -0.91, -4.75], [-3.146, 1.818, -4.74], [-4.723, 4.553, -4.755], [-6.291, -3.632, -2.798], [-1.573, 4.54, -2.798], [-4.718, -0.908, -2.798], [-6.291, 1.816, -2.798], [-1.573, -0.908, -2.798], [-3.145, 1.816, -2.798], [-4.718, 4.54, -2.798], [-4.718, -2.724, -2.226], [-6.291, 0.0, -2.226], [-3.145, 0.0, -2.226], [-4.718, 2.724, -2.226], [0.0, 0.0, -2.226], [-1.573, 2.724, -2.226], [-3.145, 5.448, -2.226], [-4.718, -2.724, -0.334], [-6.291, 0.0, -0.334], [-3.145, 0.0, -0.334], [-4.718, 2.724, -0.334], [0.0, 0.0, -0.334], [-1.573, 2.724, -0.334], [-3.145, 5.448, -0.334], [-6.291, -3.632, 0.334], [-1.573, 4.54, 0.334], [-4.718, -0.908, 0.334], [-6.291, 1.816, 0.334], [-1.573, -0.908, 0.334], [-3.145, 1.816, 0.334], [-4.718, 4.54, 0.334], [-6.291, -3.632, 2.3], [-1.573, 4.54, 2.3], [-4.718, -0.908, 2.3], [-6.291, 1.816, 2.3], [-1.573, -0.908, 2.3], [-3.145, 1.816, 2.3], [-4.718, 4.54, 2.3], [-4.718, -2.724, 2.872], [-6.291, 0.0, 2.872], [-3.145, 0.0, 2.872], [-4.718, 2.724, 2.872], [0.0, 0.0, 2.872], [-1.573, 2.724, 2.872], [-3.145, 5.448, 2.872], [-4.719, -2.722, 4.775], [-6.289, -0.002, 4.777], [-3.148, 0.001, 4.776], [-4.718, 2.726, 4.777], [-0.001, -0.001, 4.778], [-1.574, 2.724, 4.778], [-3.149, 5.449, 4.776], [-6.289, -3.632, 5.416], [-1.575, 4.543, 5.412], [-4.715, -0.91, 5.42], [-6.289, 1.815, 5.411], [-1.577, -0.907, 5.416], [-3.147, 1.816, 5.419], [-4.721, 4.543, 5.417], [-6.283, -0.003, 7.929], [-6.285, -3.636, 7.401], [-3.147, 1.82, 7.408], [-4.724, 4.544, 7.406], [-1.582, -0.911, 7.403], [-1.572, 4.549, 7.399], [-6.288, 1.812, 7.398], [-4.711, -0.91, 7.414], [-3.152, 5.446, 7.944], [-0.005, -0.01, 7.927], [-4.723, 2.732, 7.94], [-1.566, 2.73, 7.929], [-3.142, 0.008, 7.96], [-4.722, -2.726, 7.964], [-1.557, 4.548, 10.387], [-6.297, 1.804, 10.36], [-4.7, -0.904, 10.456], [-0.006, -0.037, 9.839], [-1.554, 2.744, 9.828], [-3.155, 5.431, 9.872], [-4.74, 2.74, 9.865], [-4.74, -2.725, 9.898], [-3.134, 0.032, 9.894], [-1.577, -0.927, 10.437], [-4.74, 4.551, 10.47], [-6.269, -0.006, 9.862], [-6.321, -3.673, 10.419], [-3.137, 1.883, 10.414], [-6.511, -3.953, 12.246], [-3.086, 2.165, 12.252], [-6.766, 0.132, 13.024], [-1.868, 0.981, 13.044], [-7.097, 2.877, 13.141], [-2.511, 3.764, 13.127], [-3.01, 6.542, 13.179], [-4.681, 1.905, 13.184], [-5.017, 4.744, 13.262], [-6.105, -2.488, 13.32], [-4.127, -0.787, 13.237], [-1.91, 5.389, 15.562], [-4.017, 3.551, 15.545], [-1.42, 2.658, 15.517], [-6.132, 1.736, 15.59], [-3.514, 0.814, 15.533], [-0.886, -0.074, 15.484], [-5.601, -0.967, 15.603], [-2.957, -1.894, 15.582], [-5.051, -3.722, 15.568], [-2.455, 3.864, 17.91], [-4.545, 2.033, 17.909], [-1.928, 1.141, 17.872], [-6.655, 0.228, 17.922], [-4.013, -0.684, 17.923], [-2.971, 6.581, 17.919], [-6.121, -2.5, 17.893], [-5.057, 4.77, 17.932], [-7.171, 2.956, 17.895]]}, "structure_relaxed_in_r2scan": {"lattice_angstrom": [[-1.573, 8.172, 0.0], [-6.291, -5.448, 0.0], [1.283, 3.494, 34.012]], "species": ["Al", "Al", "Al", "Al", "Al", "Al", "Al", "Al", "Al", "Al", "Al", "Al", "Al", "Ga", "Ga", "Al", "Al", "Al", "Al", "Al", "N", "N", "N", "N", "N", "N", "N", "Al", "Al", "Al", "Al", "Al", "Al", "Al", "N", "N", "N", "N", "N", "N", "N", "Ga", "Ga", "Ga", "Ga", "Ga", "Ga", "Ga", "N", "N", "N", "N", "N", "N", "N", "Al", "Al", "Al", "Al", "Al", "Al", "Al", "N", "N", "N", "N", "N", "N", "N", "Ga", "Ga", "Ga", "Ga", "Ga", "Ga", "Ga", "N", "N", "N", "N", "N", "N", "N", "Al", "Al", "Al", "Al", "Al", "Al", "Al", "N", "N", "N", "N", "N", "N", "N", "Ga", "Ga", "Ga", "Ga", "Ga", "Ga", "Ga", "Al", "N", "N", "N", "N", "N", "N", "N", "Al", "Al", "Al", "Al", "Al", "Al", "Al", "Al", "Al", "N", "N", "N", "N", "N", "N", "Al", "Al", "N", "Al", "Al", "N", "N", "Al", "Al", "Al", "Al", "Al", "Al", "Al", "Al", "Al", "Al", "Al", "Al", "Al", "Al", "Al", "Al", "Al", "Al", "Al", "Al", "Al", "Al", "Al", "Al", "Al", "Al", "Al"], "cartesian_positions_angstrom": [[-6.374, -3.041, -13.77], [-7.404, 2.441, -13.729], [-3.196, 6.051, -13.799], [-6.865, -0.286, -13.805], [-4.268, -1.154, -13.824], [-5.267, 4.268, -13.798], [-2.18, 0.636, -13.681], [-2.686, 3.327, -13.746], [-4.75, 1.549, -13.753], [-3.144, -2.072, -11.556], [-6.56, 3.814, -11.5], [-6.089, -1.568, -11.514], [-1.682, 6.267, -11.471], [-1.85, 4.206, -9.867], [-0.477, 1.839, -9.869], [-1.714, -0.569, -9.802], [-5.981, 1.761, -9.834], [-4.485, -0.528, -9.778], [-3.162, 1.812, -9.677], [-4.495, 4.198, -9.79], [-1.576, -0.889, -7.919], [-4.694, -0.889, -7.915], [-6.282, 1.821, -7.934], [-4.714, 4.526, -7.923], [-6.313, -3.613, -7.891], [-1.58, 4.528, -7.879], [-3.143, 1.823, -7.767], [-4.722, -2.72, -7.384], [-6.3, -0.007, -7.352], [-7.853, 2.736, -7.35], [-3.142, 5.459, -7.346], [-1.567, 2.736, -7.255], [-3.136, 0.005, -7.26], [-4.724, 2.725, -7.269], [-4.717, -2.721, -5.461], [-6.29, 0.003, -5.444], [-3.144, -0.006, -5.386], [-4.728, 2.732, -5.393], [0.003, -0.001, -5.444], [-1.566, 2.729, -5.378], [-3.147, 5.455, -5.44], [-6.277, -3.634, -4.766], [-1.573, 4.552, -4.762], [-4.727, -0.915, -4.765], [-6.298, 1.813, -4.76], [-1.564, -0.909, -4.758], [-3.147, 1.82, -4.75], [-4.722, 4.556, -4.765], [-6.291, -3.632, -2.798], [-1.573, 4.54, -2.798], [-4.718, -0.908, -2.798], [-6.291, 1.816, -2.798], [-1.573, -0.908, -2.798], [-3.145, 1.816, -2.798], [-4.718, 4.54, -2.798], [-4.718, -2.724, -2.226], [-6.291, 0.0, -2.226], [-3.145, 0.0, -2.226], [-4.718, 2.724, -2.226], [0.0, 0.0, -2.226], [-1.573, 2.724, -2.226], [-3.145, 5.448, -2.226], [-4.718, -2.724, -0.334], [-6.291, 0.0, -0.334], [-3.145, 0.0, -0.334], [-4.718, 2.724, -0.334], [0.0, 0.0, -0.334], [-1.573, 2.724, -0.334], [-3.145, 5.448, -0.334], [-6.291, -3.632, 0.334], [-1.573, 4.54, 0.334], [-4.718, -0.908, 0.334], [-6.291, 1.816, 0.334], [-1.573, -0.908, 0.334], [-3.145, 1.816, 0.334], [-4.718, 4.54, 0.334], [-6.291, -3.632, 2.3], [-1.573, 4.54, 2.3], [-4.718, -0.908, 2.3], [-6.291, 1.816, 2.3], [-1.573, -0.908, 2.3], [-3.145, 1.816, 2.3], [-4.718, 4.54, 2.3], [-4.718, -2.724, 2.872], [-6.291, 0.0, 2.872], [-3.145, 0.0, 2.872], [-4.718, 2.724, 2.872], [0.0, 0.0, 2.872], [-1.573, 2.724, 2.872], [-3.145, 5.448, 2.872], [-4.717, -2.72, 4.768], [-6.287, 0.001, 4.768], [-3.147, 0.004, 4.769], [-4.717, 2.729, 4.769], [-0.002, 0.001, 4.77], [-1.572, 2.727, 4.772], [-3.148, 5.452, 4.768], [-6.287, -3.63, 5.425], [-1.574, 4.548, 5.421], [-4.715, -0.907, 5.431], [-6.289, 1.818, 5.42], [-1.577, -0.905, 5.426], [-3.147, 1.819, 5.428], [-4.72, 4.545, 5.429], [-6.284, 0.006, 7.954], [-6.284, -3.63, 7.392], [-3.148, 1.826, 7.398], [-4.722, 4.55, 7.397], [-1.581, -0.904, 7.394], [-1.573, 4.558, 7.387], [-6.288, 1.818, 7.384], [-4.712, -0.904, 7.403], [-3.15, 5.453, 7.968], [-0.002, -0.007, 7.948], [-4.726, 2.736, 7.961], [-1.565, 2.74, 7.944], [-3.144, 0.012, 7.98], [-4.719, -2.718, 7.984], [-1.555, 4.556, 10.45], [-6.296, 1.816, 10.441], [-4.708, -0.895, 10.496], [-0.004, -0.028, 9.837], [-1.553, 2.757, 9.82], [-3.156, 5.447, 9.88], [-4.738, 2.742, 9.86], [-4.733, -2.717, 9.899], [-3.136, 0.034, 9.896], [-1.573, -0.908, 10.474], [-4.735, 4.545, 10.505], [-6.271, 0.007, 9.861], [-6.323, -3.66, 10.429], [-3.132, 1.889, 10.425], [-6.509, -3.937, 12.252], [-3.069, 2.188, 12.256], [-6.752, 0.156, 13.048], [-1.855, 1.062, 13.118], [-7.104, 2.884, 13.128], [-2.517, 3.826, 13.096], [-3.015, 6.572, 13.204], [-4.652, 1.934, 13.2], [-5.023, 4.763, 13.275], [-6.104, -2.478, 13.332], [-4.108, -0.77, 13.229], [-1.928, 5.306, 15.523], [-4.028, 3.498, 15.543], [-1.438, 2.583, 15.493], [-6.14, 1.687, 15.515], [-3.507, 0.759, 15.515], [-0.89, -0.121, 15.475], [-5.608, -1.013, 15.589], [-2.964, -1.939, 15.578], [-5.077, -3.789, 15.584], [-2.429, 3.812, 17.869], [-4.548, 1.985, 17.881], [-1.918, 1.098, 17.854], [-6.666, 0.172, 17.895], [-4.014, -0.731, 17.903], [-2.978, 6.536, 17.883], [-6.122, -2.541, 17.917], [-5.063, 4.726, 17.895], [-7.173, 2.893, 17.877]]}}, {"contact_face": "(111)", "contact_strains_percent": [-3.5, -3.5], "area_angstrom2": 25.7, "formula": "Al35Ga10N26", "electron_barrier_eV": 1.16, "hole_barrier_eV": 3.02, "interface_energy_J_per_m2": -2.24, "rough_electron_barrier_at_the_opposite_face_eV": 1.4, "k_mesh": [6, 6, 1], "largest_force_eV_per_angstrom": 0.025, "relaxation_settled": true, "thickest_mixed_layer_angstrom": 0.0, "contact_atoms": 23, "contact_atoms_over_3.6_angstrom_from_the_semiconductors": 12, "structure_from_the_learned_potential": {"lattice_angstrom": [[0.0, 5.448, 0.0], [-4.718, -2.724, 0.0], [-0.941, 0.633, 34.712]], "species": ["Al", "Al", "Al", "Al", "Al", "Al", "Ga", "Al", "Al", "N", "N", "N", "Al", "Al", "Al", "N", "N", "N", "Ga", "Ga", "Ga", "N", "N", "N", "Al", "Al", "Al", "N", "N", "N", "Ga", "Ga", "Ga", "N", "N", "N", "Al", "Al", "Al", "N", "N", "N", "Ga", "Ga", "Ga", "Al", "N", "N", "N", "Al", "Al", "Al", "N", "N", "N", "Al", "Al", "Al", "N", "N", "Al", "Al", "Al", "Al", "Al", "Al", "Al", "Al", "Al", "Al", "Al"], "cartesian_positions_angstrom": [[-0.622, 4.033, -14.013], [-2.973, -0.063, -13.877], [-0.616, 1.308, -13.86], [-2.999, 2.666, -13.942], [-4.67, 2.589, -11.697], [-1.478, 2.783, -11.697], [-1.811, -0.76, -9.883], [-3.068, 1.648, -9.818], [-4.557, -0.895, -9.826], [0.002, 1.814, -7.924], [-3.142, 1.814, -7.921], [-1.575, -0.907, -7.894], [-1.57, 2.728, -7.321], [-0.002, -0.004, -7.322], [-3.144, -0.002, -7.291], [-3.15, 0.002, -5.425], [0.001, 0.001, -5.442], [-1.573, 2.723, -5.442], [-4.722, -0.91, -4.749], [-1.571, 4.54, -4.752], [-3.146, 1.82, -4.75], [-4.718, -0.908, -2.798], [-1.573, 4.54, -2.798], [-3.145, 1.816, -2.798], [-3.145, 0.0, -2.226], [0.0, 0.0, -2.226], [-1.573, 2.724, -2.226], [-3.145, 0.0, -0.334], [0.0, 0.0, -0.334], [-1.573, 2.724, -0.334], [-4.718, -0.908, 0.334], [-1.573, 4.54, 0.334], [-3.145, 1.816, 0.334], [-4.718, -0.908, 2.3], [-1.573, 4.54, 2.3], [-3.145, 1.816, 2.3], [-3.145, 0.0, 2.872], [0.0, 0.0, 2.872], [-1.573, 2.724, 2.872], [-3.149, -0.0, 4.777], [-0.001, 0.004, 4.776], [-1.571, 2.723, 4.776], [-4.719, -0.907, 5.426], [-1.574, 4.541, 5.411], [-3.146, 1.818, 5.411], [-3.133, 0.009, 7.938], [-1.572, -0.906, 7.391], [-3.144, 1.817, 7.389], [-4.721, -0.908, 7.433], [-1.589, 2.736, 7.944], [0.002, 5.43, 7.944], [-4.719, -0.907, 10.25], [-1.59, 2.747, 9.864], [-4.706, 2.7, 9.866], [-3.127, 0.013, 9.853], [-3.134, 1.826, 10.474], [-1.561, 4.546, 10.469], [-3.532, -0.218, 12.728], [-2.993, 1.617, 12.343], [-1.678, -0.68, 12.333], [-1.166, 1.143, 12.832], [-1.135, 3.862, 13.861], [-3.533, 2.554, 13.847], [-4.655, -0.923, 15.357], [-2.274, 0.417, 15.886], [-4.626, 1.76, 16.17], [-2.28, 3.134, 16.153], [-0.758, 0.555, 18.303], [-3.129, -0.826, 18.322], [-0.744, 3.229, 18.483], [-3.104, 1.88, 18.481]]}, "structure_relaxed_in_r2scan": {"lattice_angstrom": [[0.0, 5.448, 0.0], [-4.718, -2.724, 0.0], [-0.984, 0.533, 34.746]], "species": ["Al", "Al", "Al", "Al", "Al", "Al", "Ga", "Al", "Al", "N", "N", "N", "Al", "Al", "Al", "N", "N", "N", "Ga", "Ga", "Ga", "N", "N", "N", "Al", "Al", "Al", "N", "N", "N", "Ga", "Ga", "Ga", "N", "N", "N", "Al", "Al", "Al", "N", "N", "N", "Ga", "Ga", "Ga", "Al", "N", "N", "N", "Al", "Al", "Al", "N", "N", "N", "Al", "Al", "Al", "N", "N", "Al", "Al", "Al", "Al", "Al", "Al", "Al", "Al", "Al", "Al", "Al"], "cartesian_positions_angstrom": [[-0.619, 4.014, -13.996], [-2.97, -0.079, -13.93], [-0.62, 1.282, -13.864], [-2.992, 2.642, -13.955], [-4.662, 2.562, -11.66], [-1.465, 2.806, -11.654], [-1.83, -0.726, -9.864], [-3.062, 1.648, -9.797], [-4.568, -0.914, -9.796], [-0.0, 1.812, -7.899], [-3.143, 1.819, -7.904], [-1.573, -0.909, -7.859], [-1.57, 2.729, -7.325], [-0.003, -0.006, -7.326], [-3.142, -0.003, -7.3], [-3.149, 0.002, -5.414], [0.003, 0.0, -5.426], [-1.573, 2.72, -5.426], [-4.721, -0.91, -4.759], [-1.571, 4.538, -4.765], [-3.145, 1.819, -4.758], [-4.718, -0.908, -2.798], [-1.573, 4.54, -2.798], [-3.145, 1.816, -2.798], [-3.145, 0.0, -2.226], [0.0, 0.0, -2.226], [-1.573, 2.724, -2.226], [-3.145, 0.0, -0.334], [0.0, 0.0, -0.334], [-1.573, 2.724, -0.334], [-4.718, -0.908, 0.334], [-1.573, 4.54, 0.334], [-3.145, 1.816, 0.334], [-4.718, -0.908, 2.3], [-1.573, 4.54, 2.3], [-3.145, 1.816, 2.3], [-3.145, 0.0, 2.872], [0.0, 0.0, 2.872], [-1.573, 2.724, 2.872], [-3.146, 0.0, 4.767], [0.002, 0.004, 4.765], [-1.569, 2.726, 4.766], [-4.718, -0.907, 5.433], [-1.57, 4.542, 5.425], [-3.143, 1.819, 5.423], [-3.138, 0.009, 7.958], [-1.568, -0.902, 7.385], [-3.14, 1.821, 7.381], [-4.719, -0.906, 7.404], [-1.578, 2.735, 7.967], [0.007, 5.441, 7.968], [-4.713, -0.903, 10.376], [-1.579, 2.744, 9.867], [-4.702, 2.712, 9.867], [-3.133, 0.015, 9.846], [-3.132, 1.825, 10.5], [-1.565, 4.55, 10.486], [-3.518, -0.204, 12.813], [-2.984, 1.614, 12.373], [-1.697, -0.673, 12.34], [-1.148, 1.143, 12.845], [-1.15, 3.902, 13.864], [-3.526, 2.55, 13.861], [-4.659, -0.892, 15.345], [-2.29, 0.428, 15.862], [-4.644, 1.789, 16.17], [-2.3, 3.144, 16.153], [-0.787, 0.472, 18.375], [-3.163, -0.904, 18.325], [-0.78, 3.168, 18.466], [-3.129, 1.808, 18.451]]}}, {"contact_face": "(311)", "contact_strains_percent": [0.8, -3.5], "area_angstrom2": 51.4, "formula": "Al64Ga19N49", "electron_barrier_eV": 1.21, "hole_barrier_eV": 2.98, "interface_energy_J_per_m2": -1.91, "rough_electron_barrier_at_the_opposite_face_eV": 1.48, "k_mesh": [6, 4, 1], "largest_force_eV_per_angstrom": 0.116, "relaxation_settled": true, "thickest_mixed_layer_angstrom": 0.0, "contact_atoms": 40, "contact_atoms_over_3.6_angstrom_from_the_semiconductors": 20, "structure_from_the_learned_potential": {"lattice_angstrom": [[0.0, 5.448, 0.0], [-9.436, 0.0, 0.0], [3.727, -1.463, 32.46]], "species": ["Al", "Al", "Al", "Al", "Al", "Al", "Al", "Al", "Al", "Al", "Ga", "Al", "Al", "N", "N", "N", "N", "N", "N", "Al", "Al", "Al", "Al", "Al", "Al", "N", "N", "N", "N", "N", "N", "Ga", "Ga", "Ga", "Ga", "Ga", "Ga", "N", "N", "N", "N", "N", "N", "Al", "Al", "Al", "Al", "Al", "Al", "N", "N", "N", "N", "N", "N", "Ga", "Ga", "Ga", "Ga", "Ga", "Ga", "N", "N", "N", "N", "N", "N", "Al", "Al", "Al", "Al", "Al", "Al", "N", "N", "N", "N", "N", "N", "Ga", "Ga", "Ga", "Ga", "Ga", "Ga", "Al", "Al", "N", "N", "N", "N", "N", "N", "Al", "Al", "Al", "Al", "Al", "Al", "N", "Al", "N", "Al", "N", "N", "N", "N", "Al", "Al", "N", "Al", "Al", "Al", "Al", "Al", "Al", "Al", "Al", "Al", "Al", "Al", "Al", "Al", "Al", "Al", "Al", "Al", "Al", "Al", "Al", "Al", "Al"], "cartesian_positions_angstrom": [[-0.885, 5.606, -12.724], [-5.491, 1.506, -12.663], [-1.989, 2.753, -11.894], [-5.584, 4.183, -12.691], [-8.841, 3.541, -11.78], [-3.38, 0.044, -11.672], [-7.903, 0.874, -11.571], [-1.484, 4.621, -9.883], [-6.149, 1.931, -9.828], [-0.284, 1.739, -9.85], [-7.464, 4.411, -9.825], [-3.402, 1.951, -9.793], [-4.828, 4.371, -9.785], [-1.569, 4.54, -7.963], [-0.017, 1.82, -7.955], [-6.296, 1.809, -7.906], [-7.848, 4.535, -7.882], [-3.15, 1.821, -7.904], [-4.711, 4.54, -7.877], [-9.425, -0.003, -7.34], [-7.875, 2.716, -7.325], [-3.138, 0.001, -7.322], [-1.579, 2.732, -7.321], [-6.287, 0.004, -7.289], [-4.729, 2.724, -7.276], [-6.29, 5.45, -5.418], [-7.872, 2.718, -5.443], [-3.138, 5.45, -5.443], [-4.721, 2.723, -5.413], [-0.002, 0.002, -5.455], [-1.574, 2.729, -5.446], [-7.868, 4.537, -4.756], [-9.44, 1.814, -4.754], [-4.714, 4.545, -4.747], [-6.3, 1.818, -4.744], [-1.569, 4.543, -4.753], [-3.142, 1.816, -4.749], [-7.864, 4.54, -2.798], [-9.436, 1.816, -2.798], [-4.718, 4.54, -2.798], [-6.291, 1.816, -2.798], [-1.573, 4.54, -2.798], [-3.145, 1.816, -2.798], [-6.291, 5.448, -2.226], [-7.864, 2.724, -2.226], [-3.145, 5.448, -2.226], [-4.718, 2.724, -2.226], [0.0, 0.0, -2.226], [-1.573, 2.724, -2.226], [-6.291, 5.448, -0.334], [-7.864, 2.724, -0.334], [-3.145, 5.448, -0.334], [-4.718, 2.724, -0.334], [0.0, 0.0, -0.334], [-1.573, 2.724, -0.334], [-7.864, 4.54, 0.334], [-9.436, 1.816, 0.334], [-4.718, 4.54, 0.334], [-6.291, 1.816, 0.334], [-1.573, 4.54, 0.334], [-3.145, 1.816, 0.334], [-7.864, 4.54, 2.3], [-9.436, 1.816, 2.3], [-4.718, 4.54, 2.3], [-6.291, 1.816, 2.3], [-1.573, 4.54, 2.3], [-3.145, 1.816, 2.3], [-6.291, 5.448, 2.872], [-7.864, 2.724, 2.872], [-3.145, 5.448, 2.872], [-4.718, 2.724, 2.872], [0.0, 0.0, 2.872], [-1.573, 2.724, 2.872], [-6.292, 5.448, 4.778], [-7.866, 2.725, 4.777], [-3.145, 5.446, 4.774], [-4.719, 2.726, 4.774], [-0.004, 0.001, 4.775], [-1.575, 2.725, 4.776], [-7.869, 4.544, 5.416], [-9.44, 1.816, 5.417], [-4.715, 4.54, 5.418], [-6.29, 1.82, 5.414], [-1.574, 4.54, 5.422], [-3.147, 1.813, 5.414], [-1.584, 2.716, 7.946], [-6.29, 5.449, 7.926], [-7.871, 4.547, 7.402], [-3.147, 1.807, 7.393], [-0.004, 1.816, 7.405], [-1.574, 4.537, 7.412], [-6.288, 1.822, 7.403], [-4.711, 4.539, 7.408], [-9.445, 5.453, 7.958], [-3.14, 0.002, 7.962], [-7.867, 2.73, 7.934], [-4.707, 2.722, 7.944], [-1.574, 4.494, 10.462], [-0.004, 1.853, 10.421], [-9.445, 5.464, 9.893], [-6.275, 1.828, 10.391], [-7.863, 2.752, 9.85], [-4.705, 4.53, 10.422], [-3.133, -0.001, 9.891], [-4.691, 2.718, 9.864], [-1.601, 2.694, 9.85], [-6.296, 0.005, 9.836], [-7.862, 4.566, 10.416], [-3.149, 1.808, 10.493], [-7.78, 4.601, 12.333], [-0.075, 3.671, 12.772], [-5.833, -0.055, 12.708], [-2.954, 4.1, 13.088], [-3.269, 1.395, 13.44], [-6.816, 2.887, 12.9], [-8.521, 0.814, 13.204], [-1.137, 2.627, 14.895], [-1.113, 5.393, 14.737], [-5.676, 3.963, 15.026], [-5.763, 1.273, 14.928], [-8.334, 3.954, 15.971], [-8.336, 1.243, 15.957], [-3.549, 5.315, 15.943], [-3.586, 2.588, 15.993], [-6.153, 5.371, 17.299], [-6.2, 2.605, 17.399], [-1.438, 1.262, 17.295], [-1.442, 4.013, 17.257], [-3.969, 1.202, 18.435], [-3.968, 3.936, 18.432], [-8.744, 2.635, 18.451], [-8.694, 5.386, 18.386]]}, "structure_relaxed_in_r2scan": {"lattice_angstrom": [[0.0, 5.448, 0.0], [-9.436, 0.0, 0.0], [3.75, -1.381, 32.4]], "species": ["Al", "Al", "Al", "Al", "Al", "Al", "Al", "Al", "Al", "Al", "Ga", "Al", "Al", "N", "N", "N", "N", "N", "N", "Al", "Al", "Al", "Al", "Al", "Al", "N", "N", "N", "N", "N", "N", "Ga", "Ga", "Ga", "Ga", "Ga", "Ga", "N", "N", "N", "N", "N", "N", "Al", "Al", "Al", "Al", "Al", "Al", "N", "N", "N", "N", "N", "N", "Ga", "Ga", "Ga", "Ga", "Ga", "Ga", "N", "N", "N", "N", "N", "N", "Al", "Al", "Al", "Al", "Al", "Al", "N", "N", "N", "N", "N", "N", "Ga", "Ga", "Ga", "Ga", "Ga", "Ga", "Al", "Al", "N", "N", "N", "N", "N", "N", "Al", "Al", "Al", "Al", "Al", "Al", "N", "Al", "N", "Al", "N", "N", "N", "N", "Al", "Al", "N", "Al", "Al", "Al", "Al", "Al", "Al", "Al", "Al", "Al", "Al", "Al", "Al", "Al", "Al", "Al", "Al", "Al", "Al", "Al", "Al", "Al", "Al"], "cartesian_positions_angstrom": [[-0.955, 5.52, -12.614], [-5.542, 1.382, -12.658], [-1.926, 2.761, -11.903], [-5.602, 4.057, -12.639], [-8.798, 3.603, -11.648], [-3.451, 0.008, -11.624], [-8.006, 0.971, -11.54], [-1.53, 4.627, -9.864], [-6.082, 1.87, -9.831], [-0.357, 1.741, -9.815], [-7.399, 4.549, -9.816], [-3.332, 1.926, -9.767], [-4.818, 4.35, -9.73], [-1.57, 4.538, -7.938], [-0.022, 1.828, -7.931], [-6.297, 1.813, -7.901], [-7.842, 4.548, -7.861], [-3.149, 1.814, -7.865], [-4.7, 4.538, -7.83], [-9.423, 0.002, -7.353], [-7.872, 2.724, -7.35], [-3.133, -0.001, -7.313], [-1.581, 2.734, -7.316], [-6.279, 0.01, -7.295], [-4.728, 2.719, -7.289], [-6.287, 5.453, -5.404], [-7.869, 2.721, -5.438], [-3.134, 5.449, -5.416], [-4.722, 2.72, -5.401], [0.0, 0.003, -5.444], [-1.572, 2.73, -5.424], [-7.865, 4.538, -4.773], [-9.436, 1.815, -4.769], [-4.712, 4.542, -4.761], [-6.3, 1.819, -4.757], [-1.564, 4.544, -4.762], [-3.142, 1.816, -4.76], [-7.864, 4.54, -2.798], [-9.436, 1.816, -2.798], [-4.718, 4.54, -2.798], [-6.291, 1.816, -2.798], [-1.573, 4.54, -2.798], [-3.145, 1.816, -2.798], [-6.291, 5.448, -2.226], [-7.864, 2.724, -2.226], [-3.145, 5.448, -2.226], [-4.718, 2.724, -2.226], [0.0, 0.0, -2.226], [-1.573, 2.724, -2.226], [-6.291, 5.448, -0.334], [-7.864, 2.724, -0.334], [-3.145, 5.448, -0.334], [-4.718, 2.724, -0.334], [0.0, 0.0, -0.334], [-1.573, 2.724, -0.334], [-7.864, 4.54, 0.334], [-9.436, 1.816, 0.334], [-4.718, 4.54, 0.334], [-6.291, 1.816, 0.334], [-1.573, 4.54, 0.334], [-3.145, 1.816, 0.334], [-7.864, 4.54, 2.3], [-9.436, 1.816, 2.3], [-4.718, 4.54, 2.3], [-6.291, 1.816, 2.3], [-1.573, 4.54, 2.3], [-3.145, 1.816, 2.3], [-6.291, 5.448, 2.872], [-7.864, 2.724, 2.872], [-3.145, 5.448, 2.872], [-4.718, 2.724, 2.872], [0.0, 0.0, 2.872], [-1.573, 2.724, 2.872], [-6.29, 5.449, 4.769], [-7.864, 2.727, 4.767], [-3.143, 5.446, 4.764], [-4.716, 2.727, 4.763], [-0.003, 0.002, 4.764], [-1.573, 2.726, 4.766], [-7.869, 4.545, 5.428], [-9.439, 1.816, 5.428], [-4.713, 4.541, 5.431], [-6.288, 1.821, 5.424], [-1.572, 4.541, 5.436], [-3.146, 1.813, 5.425], [-1.585, 2.718, 7.965], [-6.288, 5.454, 7.946], [-7.873, 4.552, 7.39], [-3.148, 1.808, 7.38], [-0.004, 1.819, 7.388], [-1.571, 4.54, 7.401], [-6.285, 1.826, 7.384], [-4.71, 4.542, 7.395], [-9.446, 5.461, 7.99], [-3.138, 0.004, 7.99], [-7.866, 2.73, 7.949], [-4.704, 2.725, 7.969], [-1.572, 4.492, 10.527], [-0.008, 1.879, 10.481], [-9.448, 5.48, 9.905], [-6.276, 1.831, 10.428], [-7.86, 2.745, 9.834], [-4.697, 4.535, 10.481], [-3.128, -0.001, 9.895], [-4.693, 2.721, 9.87], [-1.604, 2.699, 9.847], [-6.292, 0.012, 9.832], [-7.859, 4.56, 10.435], [-3.145, 1.811, 10.536], [-7.756, 4.565, 12.351], [-0.032, 3.653, 12.755], [-5.841, -0.12, 12.733], [-2.912, 4.0, 13.109], [-3.264, 1.296, 13.396], [-6.748, 2.796, 12.914], [-8.517, 0.791, 13.211], [-1.101, 2.581, 14.852], [-1.076, 5.352, 14.719], [-5.706, 3.918, 15.048], [-5.756, 1.225, 14.944], [-8.353, 4.013, 15.976], [-8.342, 1.282, 15.971], [-3.568, 5.318, 15.965], [-3.588, 2.572, 15.959], [-6.161, 5.374, 17.319], [-6.19, 2.603, 17.417], [-1.475, 1.26, 17.257], [-1.454, 3.992, 17.199], [-4.003, 1.232, 18.504], [-3.973, 3.946, 18.473], [-8.763, 2.659, 18.425], [-8.723, 5.414, 18.403]]}}, {"contact_face": "(111)", "contact_strains_percent": [-1.7, -1.7], "area_angstrom2": 60.0, "formula": "Al78Ga23N58", "electron_barrier_eV": 0.54, "hole_barrier_eV": 3.64, "interface_energy_J_per_m2": -1.8, "rough_electron_barrier_at_the_opposite_face_eV": 2.33, "k_mesh": [4, 4, 1], "largest_force_eV_per_angstrom": 0.107, "relaxation_settled": true, "thickest_mixed_layer_angstrom": 0.0, "contact_atoms": 50, "contact_atoms_over_3.6_angstrom_from_the_semiconductors": 26, "structure_from_the_learned_potential": {"lattice_angstrom": [[-1.573, 8.172, 0.0], [-6.291, -5.448, 0.0], [3.244, 0.062, 33.918]], "species": ["Al", "Al", "Al", "Al", "Al", "Al", "Al", "Al", "Al", "Al", "Al", "Al", "Al", "Al", "Ga", "Al", "Al", "Ga", "Al", "Al", "N", "N", "N", "N", "N", "N", "N", "Al", "Al", "Al", "Al", "Al", "Al", "Al", "N", "N", "N", "N", "N", "N", "N", "Ga", "Ga", "Ga", "Ga", "Ga", "Ga", "Ga", "N", "N", "N", "N", "N", "N", "N", "Al", "Al", "Al", "Al", "Al", "Al", "Al", "N", "N", "N", "N", "N", "N", "N", "Ga", "Ga", "Ga", "Ga", "Ga", "Ga", "Ga", "N", "N", "N", "N", "N", "N", "N", "Al", "Al", "Al", "Al", "Al", "Al", "Al", "N", "N", "N", "N", "N", "N", "N", "Ga", "Ga", "Ga", "Ga", "Ga", "Ga", "Ga", "Al", "N", "N", "N", "N", "N", "N", "Al", "N", "Al", "Al", "Al", "Al", "Al", "Al", "Al", "N", "Al", "N", "N", "N", "N", "N", "Al", "Al", "N", "Al", "Al", "Al", "N", "N", "Al", "Al", "Al", "Al", "Al", "Al", "Al", "Al", "Al", "Al", "Al", "Al", "Al", "Al", "Al", "Al", "Al", "Al", "Al", "Al", "Al", "Al", "Al", "Al"], "cartesian_positions_angstrom": [[-5.306, 4.919, -13.759], [-6.435, -2.324, -13.83], [-2.714, 4.038, -13.762], [-4.793, 2.187, -13.786], [-4.343, -0.524, -13.699], [-6.906, 0.411, -13.777], [-2.2, 1.304, -13.797], [-3.192, 6.765, -13.615], [-7.411, 3.13, -13.647], [-5.056, -2.349, -11.561], [-1.697, 2.758, -11.576], [-2.848, 0.01, -11.516], [-5.544, 3.343, -11.448], [-3.565, 5.121, -11.388], [-6.293, -4.033, -9.909], [-3.562, 2.001, -9.819], [-1.399, 4.746, -9.806], [-6.408, 1.646, -9.762], [-4.857, -0.526, -9.78], [-1.245, -1.025, -9.756], [-3.178, 1.838, -7.967], [-6.289, -3.659, -7.949], [-1.552, 4.544, -7.928], [-4.716, -0.884, -7.931], [-1.557, -0.919, -7.899], [-4.711, 4.531, -7.839], [-6.295, 1.81, -7.8], [-4.674, -2.749, -7.385], [-1.572, 2.717, -7.371], [-3.19, 5.409, -7.323], [-3.135, 0.007, -7.341], [-4.737, 2.788, -7.279], [-6.287, -5.447, -7.261], [-6.286, -0.004, -7.252], [-4.734, -2.712, -5.46], [-6.293, -0.01, -5.396], [-3.141, 0.003, -5.455], [-4.715, 2.713, -5.398], [-0.004, 0.01, -5.399], [-1.578, 2.719, -5.474], [-3.132, 5.453, -5.425], [-6.29, -3.614, -4.76], [-1.582, 4.53, -4.753], [-4.71, -0.916, -4.757], [-6.289, 1.816, -4.743], [-1.575, -0.912, -4.753], [-3.142, 1.814, -4.757], [-4.726, 4.549, -4.78], [-6.291, -3.632, -2.798], [-1.573, 4.54, -2.798], [-4.718, -0.908, -2.798], [-6.291, 1.816, -2.798], [-1.573, -0.908, -2.798], [-3.145, 1.816, -2.798], [-4.718, 4.54, -2.798], [-4.718, -2.724, -2.226], [-6.291, 0.0, -2.226], [-3.145, 0.0, -2.226], [-4.718, 2.724, -2.226], [0.0, 0.0, -2.226], [-1.573, 2.724, -2.226], [-3.145, 5.448, -2.226], [-4.718, -2.724, -0.334], [-6.291, 0.0, -0.334], [-3.145, 0.0, -0.334], [-4.718, 2.724, -0.334], [0.0, 0.0, -0.334], [-1.573, 2.724, -0.334], [-3.145, 5.448, -0.334], [-6.291, -3.632, 0.334], [-1.573, 4.54, 0.334], [-4.718, -0.908, 0.334], [-6.291, 1.816, 0.334], [-1.573, -0.908, 0.334], [-3.145, 1.816, 0.334], [-4.718, 4.54, 0.334], [-6.291, -3.632, 2.3], [-1.573, 4.54, 2.3], [-4.718, -0.908, 2.3], [-6.291, 1.816, 2.3], [-1.573, -0.908, 2.3], [-3.145, 1.816, 2.3], [-4.718, 4.54, 2.3], [-4.718, -2.724, 2.872], [-6.291, 0.0, 2.872], [-3.145, 0.0, 2.872], [-4.718, 2.724, 2.872], [0.0, 0.0, 2.872], [-1.573, 2.724, 2.872], [-3.145, 5.448, 2.872], [-4.713, -2.727, 4.795], [-6.294, 0.001, 4.773], [-3.144, 0.001, 4.774], [-4.722, 2.731, 4.798], [-0.003, -0.001, 4.772], [-1.574, 2.726, 4.776], [-3.149, 5.448, 4.796], [-6.297, -3.638, 5.404], [-1.568, 4.538, 5.411], [-4.718, -0.898, 5.402], [-6.303, 1.813, 5.411], [-1.573, -0.899, 5.413], [-3.142, 1.814, 5.408], [-4.715, 4.543, 5.423], [-4.774, -2.692, 7.907], [-6.31, 1.806, 7.396], [-3.142, 1.807, 7.393], [-1.565, 4.537, 7.402], [-1.566, -0.894, 7.402], [-6.301, -3.64, 7.386], [-4.717, -0.897, 7.382], [-1.574, 2.718, 7.938], [-4.709, 4.547, 7.541], [-7.864, 2.731, 7.968], [-6.284, -0.006, 7.945], [-3.087, 5.491, 7.934], [-3.145, -0.004, 7.948], [-4.728, 2.662, 7.912], [-6.294, -3.63, 10.47], [-4.71, -0.93, 10.468], [-1.569, 2.718, 9.841], [-4.727, 4.541, 9.899], [-6.277, -0.017, 9.855], [-7.856, 2.717, 9.895], [-4.743, 2.704, 9.84], [-3.162, 0.014, 9.855], [-3.129, 5.479, 9.908], [-1.552, 4.516, 10.417], [-1.6, -0.859, 10.492], [-4.742, -2.72, 9.832], [-3.151, 1.84, 10.403], [-6.294, 1.783, 10.449], [-6.006, -2.987, 13.166], [-3.128, 2.002, 12.241], [-6.303, 1.555, 12.314], [-2.11, 0.571, 13.072], [-6.664, -0.233, 12.961], [-2.234, 3.417, 13.104], [-7.481, 2.631, 13.249], [-4.661, 1.659, 13.243], [-4.074, -1.196, 13.157], [-3.594, 0.378, 15.444], [-1.454, 2.207, 15.423], [-5.698, -1.371, 15.405], [-3.06, -2.356, 15.379], [-0.995, -0.548, 15.522], [-5.131, -4.148, 15.466], [-4.104, 3.15, 15.456], [-2.032, 4.976, 15.325], [-6.245, 1.325, 15.64], [-2.582, -0.79, 17.776], [-6.762, -4.419, 17.771], [-4.667, -2.598, 17.731], [-3.604, 4.662, 17.83], [-7.815, 1.053, 17.928], [-5.694, 2.852, 17.877], [-3.091, 1.946, 17.809], [-7.297, -1.68, 17.742], [-5.188, 0.108, 17.853]]}, "structure_relaxed_in_r2scan": {"lattice_angstrom": [[-1.573, 8.172, 0.0], [-6.291, -5.448, 0.0], [3.416, -0.172, 33.942]], "species": ["Al", "Al", "Al", "Al", "Al", "Al", "Al", "Al", "Al", "Al", "Al", "Al", "Al", "Al", "Ga", "Al", "Al", "Ga", "Al", "Al", "N", "N", "N", "N", "N", "N", "N", "Al", "Al", "Al", "Al", "Al", "Al", "Al", "N", "N", "N", "N", "N", "N", "N", "Ga", "Ga", "Ga", "Ga", "Ga", "Ga", "Ga", "N", "N", "N", "N", "N", "N", "N", "Al", "Al", "Al", "Al", "Al", "Al", "Al", "N", "N", "N", "N", "N", "N", "N", "Ga", "Ga", "Ga", "Ga", "Ga", "Ga", "Ga", "N", "N", "N", "N", "N", "N", "N", "Al", "Al", "Al", "Al", "Al", "Al", "Al", "N", "N", "N", "N", "N", "N", "N", "Ga", "Ga", "Ga", "Ga", "Ga", "Ga", "Ga", "Al", "N", "N", "N", "N", "N", "N", "Al", "N", "Al", "Al", "Al", "Al", "Al", "Al", "Al", "N", "Al", "N", "N", "N", "N", "N", "Al", "Al", "N", "Al", "Al", "Al", "N", "N", "Al", "Al", "Al", "Al", "Al", "Al", "Al", "Al", "Al", "Al", "Al", "Al", "Al", "Al", "Al", "Al", "Al", "Al", "Al", "Al", "Al", "Al", "Al", "Al"], "cartesian_positions_angstrom": [[-5.36, 4.928, -13.795], [-6.439, -2.322, -13.812], [-2.758, 4.029, -13.749], [-4.842, 2.204, -13.752], [-4.396, -0.484, -13.752], [-6.951, 0.402, -13.86], [-2.231, 1.319, -13.804], [-3.262, 6.769, -13.753], [-7.464, 3.118, -13.753], [-5.089, -2.372, -11.528], [-1.66, 2.73, -11.516], [-2.882, -0.101, -11.519], [-5.424, 3.381, -11.388], [-3.516, 5.241, -11.422], [-6.248, -4.044, -9.896], [-3.504, 1.897, -9.81], [-1.412, 4.773, -9.792], [-6.404, 1.674, -9.742], [-4.889, -0.547, -9.756], [-1.224, -0.981, -9.731], [-3.174, 1.83, -7.955], [-6.284, -3.66, -7.928], [-1.554, 4.544, -7.916], [-4.721, -0.883, -7.912], [-1.555, -0.917, -7.883], [-4.711, 4.536, -7.808], [-6.29, 1.814, -7.761], [-4.678, -2.746, -7.386], [-1.567, 2.717, -7.384], [-3.186, 5.412, -7.329], [-3.136, 0.003, -7.341], [-4.733, 2.785, -7.289], [-6.282, -5.444, -7.259], [-6.29, -0.0, -7.253], [-4.732, -2.713, -5.443], [-6.292, -0.011, -5.383], [-3.141, 0.001, -5.441], [-4.71, 2.713, -5.389], [-0.004, 0.009, -5.384], [-1.577, 2.719, -5.465], [-3.129, 5.453, -5.413], [-6.291, -3.614, -4.77], [-1.581, 4.527, -4.763], [-4.71, -0.916, -4.766], [-6.287, 1.817, -4.755], [-1.574, -0.912, -4.762], [-3.139, 1.814, -4.768], [-4.723, 4.548, -4.793], [-6.291, -3.632, -2.798], [-1.573, 4.54, -2.798], [-4.718, -0.908, -2.798], [-6.291, 1.816, -2.798], [-1.573, -0.908, -2.798], [-3.145, 1.816, -2.798], [-4.718, 4.54, -2.798], [-4.718, -2.724, -2.226], [-6.291, 0.0, -2.226], [-3.145, 0.0, -2.226], [-4.718, 2.724, -2.226], [0.0, 0.0, -2.226], [-1.573, 2.724, -2.226], [-3.145, 5.448, -2.226], [-4.718, -2.724, -0.334], [-6.291, 0.0, -0.334], [-3.145, 0.0, -0.334], [-4.718, 2.724, -0.334], [0.0, 0.0, -0.334], [-1.573, 2.724, -0.334], [-3.145, 5.448, -0.334], [-6.291, -3.632, 0.334], [-1.573, 4.54, 0.334], [-4.718, -0.908, 0.334], [-6.291, 1.816, 0.334], [-1.573, -0.908, 0.334], [-3.145, 1.816, 0.334], [-4.718, 4.54, 0.334], [-6.291, -3.632, 2.3], [-1.573, 4.54, 2.3], [-4.718, -0.908, 2.3], [-6.291, 1.816, 2.3], [-1.573, -0.908, 2.3], [-3.145, 1.816, 2.3], [-4.718, 4.54, 2.3], [-4.718, -2.724, 2.872], [-6.291, 0.0, 2.872], [-3.145, 0.0, 2.872], [-4.718, 2.724, 2.872], [0.0, 0.0, 2.872], [-1.573, 2.724, 2.872], [-3.145, 5.448, 2.872], [-4.716, -2.727, 4.775], [-6.295, 0.002, 4.77], [-3.144, 0.002, 4.771], [-4.722, 2.729, 4.778], [-0.002, -0.002, 4.77], [-1.575, 2.727, 4.772], [-3.148, 5.449, 4.774], [-6.294, -3.636, 5.417], [-1.575, 4.543, 5.425], [-4.72, -0.905, 5.412], [-6.296, 1.816, 5.427], [-1.572, -0.906, 5.426], [-3.148, 1.819, 5.422], [-4.715, 4.544, 5.433], [-4.74, -2.715, 7.926], [-6.298, 1.814, 7.399], [-3.153, 1.821, 7.389], [-1.578, 4.545, 7.396], [-1.571, -0.9, 7.395], [-6.299, -3.638, 7.38], [-4.721, -0.907, 7.37], [-1.573, 2.725, 7.955], [-4.711, 4.548, 7.42], [-7.868, 2.727, 7.985], [-6.287, -0.01, 7.959], [-3.128, 5.473, 7.972], [-3.152, 0.001, 7.952], [-4.729, 2.717, 7.954], [-6.292, -3.638, 10.501], [-4.693, -0.927, 10.485], [-1.565, 2.718, 9.84], [-4.738, 4.57, 10.241], [-6.278, -0.034, 9.847], [-7.864, 2.712, 9.889], [-4.745, 2.742, 9.874], [-3.165, 0.024, 9.832], [-3.137, 5.483, 9.92], [-1.556, 4.511, 10.492], [-1.614, -0.84, 10.554], [-4.741, -2.723, 9.822], [-3.145, 1.837, 10.417], [-6.303, 1.768, 10.458], [-6.063, -3.008, 13.162], [-3.114, 1.942, 12.257], [-6.295, 1.488, 12.314], [-2.039, 0.527, 13.018], [-6.711, -0.272, 13.027], [-2.362, 3.434, 13.129], [-7.386, 2.594, 13.311], [-4.643, 1.553, 13.244], [-4.019, -1.299, 13.1], [-3.576, 0.304, 15.429], [-1.431, 2.136, 15.424], [-5.635, -1.471, 15.439], [-3.008, -2.424, 15.391], [-0.957, -0.588, 15.492], [-5.082, -4.203, 15.467], [-4.088, 3.077, 15.419], [-1.954, 4.926, 15.35], [-6.194, 1.268, 15.606], [-2.51, -0.949, 17.748], [-6.704, -4.566, 17.792], [-4.597, -2.767, 17.772], [-3.518, 4.527, 17.782], [-7.742, 0.876, 17.833], [-5.628, 2.698, 17.838], [-3.011, 1.805, 17.787], [-7.214, -1.84, 17.743], [-5.121, -0.05, 17.808]]}}], "notes_on_the_results": {"known_limit": "This design's search didn't favour stoichiometric faces. ", "notes": ["the chemical potentials given are in the middle of the range that the two crystals allow; the search could add or remove atoms at those, as if from a reservoir, and the interface energy includes what that gained; had the two crystals been their only source, with pure elements left over, the same cells would give about −0.1 J/m², or less if those elements reacted in turn"]}, "run_times": ["structure search with the learned potential PET-MAD, 8 runs (71 to 161 atoms): 313 to 862 s each on 16 vCPUs (AMD EPYC).", "r²SCAN relaxation in our DFT code, 4 runs (71 to 161 atoms): 81 to 312 s each on 16 vCPUs (AMD EPYC, Intel Xeon).", "r²SCAN single point in our DFT code (161 atoms): 277 s on 16 vCPUs (AMD EPYC).", "r²SCAN single point in our DFT code, 3 runs (71 to 159 atoms): 38 to 100 s each on 16 vCPUs (AMD EPYC, Intel Xeon)."]}